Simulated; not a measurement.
{"formula": "La6Mg2CoRu", "space_group": "Fm-3m", "property": "relaxed structure and formation energy", "method": {"name": "r²SCAN", "program": "dft", "known_error": "On alloys and other crystals with few anions or none in our tests, it missed measured formation enthalpies by 0.05 eV per atom and volumes by 1.5% on average. Its competing phases and elements may have used any of our builds. Put on one zero, their energies agreed within 0.13 meV per atom in nine of ten, but about one magnetic run in fifty ended in another state."}, "notes": ["A learned potential took the relaxation's first steps, and DFT finished it. No distortion of lower symmetry was looked for, except any that an order of spins or orbitals brings, so the crystal may be unstable against one.", "The hull is built from a list of measured and predicted phases of these elements, in the same method. Most of those were relaxed by a learned potential and then loosely by DFT, which in a few left the potential's cell as it was.", "In our tests the cohesive energies of 22 transition metals missed by 0.4 eV per atom on average, and a compound carries its elements' errors in proportion.", "The states at the Fermi level are averaged over about 0.1 eV.", "Our list of phases has no other structure of this formula, so none was compared.", "r²SCAN puts the magnetic metals Cr, Fe and Co too low in energy beside many of their compounds, so one that has been made can seem unstable, most of all where that element is among its competing phases. In our tests, the formation energies of CoSb, Co₂P, Zr₂Co, HfCo₂, FeGe, FeSi and Cr₃Si lay about 0.1 to 0.2 eV per atom above measured ones, but those of Pt's alloys with Cr or Fe (CrPt₃, FePt, FePt₃ and Fe₃Pt) lay about as far below."], "values": {"formation_energy_eV_per_atom": -0.117, "energy_above_hull_meV_per_atom": 64, "cohesive_energy_eV_per_atom": 3.92, "band_gap_eV": 0.0, "states_at_fermi_level_per_eV_per_atom": 1.11, "unenhanced_sommerfeld_coefficient_mJ_per_K2_per_mol_of_atoms": 2.61, "density_g_per_cm3": 5.33, "volume_Å3_per_atom": 32.44, "magnetic_order": "none", "dimensions_of_bonding": 3, "is_polar": false, "nearest_neighbours_Å": {"La–Co": 2.69, "La–Ru": 2.76, "La–Mg": 3.86}, "neighbours": {"La": "1 Co at 2.69 Å, 1 Ru at 2.76 Å (Co–La–Ru 180°), 8 La (4 at 3.81 and 4 at 3.90 Å) and 4 Mg at 3.86 Å", "Mg": "12 La at 3.86 Å [cuboctahedron]", "Co": "6 La at 2.69 Å [octahedron]", "Ru": "6 La at 2.76 Å [octahedron]"}, "lowest_mixture_of_other_formulas": [{"formula": "La4Ru", "space_group": "I4_1/amd", "share_of_atoms": 0.5, "formation_energy_eV_per_atom": -0.244, "structure_is_from": "Alexandria"}, {"formula": "LaMg2", "space_group": "Fd-3m", "share_of_atoms": 0.3, "formation_energy_eV_per_atom": -0.15, "structure_is_from": "the Materials Project"}, {"formula": "LaCo", "space_group": "P6_3/mmc", "share_of_atoms": 0.2, "formation_energy_eV_per_atom": -0.07, "structure_is_from": "our own calculations"}], "energy_above_that_mixture_meV_per_atom": 64}, "structure": {"cell": {"a": 10.907}, "sites": [["La", "24e", 0.247, 0, 0], ["Mg", "8c", 0.25, 0.25, 0.25], ["Co", "4a", 0, 0, 0], ["Ru", "4b", 0.5, 0.5, 0.5]], "relaxed_in": "r²SCAN", "before_relaxation": {"source": "a calculated one from the Alexandria database", "space_group": "I4/mmm", "cell": {"a": 7.768, "c": 10.867}, "sites": [["La", "4e", 0, 0, 0.2458], ["La", "8h", 0.2476, 0.2476, 0], ["Mg", "4d", 0, 0.5, 0.25], ["Co", "2a", 0, 0, 0], ["Ru", "2b", 0, 0, 0.5]]}}, "notes_on_the_results": {"notes": ["The crystal's relaxation began in space group I4/mmm with 10 atoms in the primitive cell, and ended within 0.03 Å of the higher symmetry of space group Fm-3m.", "The formation energy is relative to double hcp La, hcp Mg, ferromagnetic fcc Co (lower in r²SCAN than its usual form) and hcp Ru.", "No lower state came from starting with parallel or opposed spins."]}, "run_times": {"relaxation_and_ground_state": ["The learned potential PET-OMat, first guess at the structure, which DFT may not use (10 atoms): 14 s on 4 vCPUs (AMD EPYC).", "r²SCAN single point, 11 runs (10 atoms): from 12 s (5×5×5 k-mesh, light settings) to 45 s (5×5×5 k-mesh, spin-polarised, light settings) on 4 vCPUs (AMD EPYC), summing to 5.0 min.", "r²SCAN single point, 3 runs (spin-polarised, light settings): from 21 s to 47 s (both of those: 20 atoms, 72 k-points) on 16 vCPUs (AMD EPYC), summing to 1.7 min.", "r²SCAN relaxation, 2 runs (10 atoms): 12 s (7×7×7 k-mesh, 2 steps) and 13 s (5×5×5 k-mesh, 6 steps) on 16 vCPUs (AMD EPYC).", "r²SCAN single point with band energies (10 atoms, 5×5×5 k-mesh, bands at 94 k-points): 15 s on 16 vCPUs (AMD EPYC).", "Together these used 59 vCPU-minutes."]}}